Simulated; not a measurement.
{"material": "amorphous HfO₂ on In₂AsP", "family": "amorphous insulators on silicon, germanium and other cubic channels", "design": {"channel": "In2AsP", "host": "Hf", "guest": null, "share": 0.1, "nitrogen": 0}, "what": "one periodic stack of amorphous HfO₂ and In₂AsP(001), with two interfaces", "formula": "Hf48In48As20O108P20", "method": "A stack is periodic, with two abrupt interfaces on In₂AsP(001), and has no native oxide, interlayer, hydrogen or fixed charge. Both of the channel's faces end in In. The insulator has just enough extra anions to take the electrons of the faces' cut bonds. The channel is an unstrained, ordered cell of eight atoms, and not a random alloy. The insulator was melted and quenched between the faces by the learned potential PET-MAD, with every mass set to 25 u, under restraints that keep the channel whole, its back bonds free of anions, the anions apart and the film unpolarised. Then r²SCAN relaxed it for up to about eight steps at one k-point, with the channel's inner planes held, and lined up the two sides by the potentials at their atoms. The insulator's edges are medians over 6 cells of the glass alone, which PET-MAD quenched and r²SCAN relaxed. They are from PBE0 with 1/ε∞ of exact exchange, in one snapshot of PET-MAD's zero-point and 300 K vibrations. The channel's edges are HSE06's at r²SCAN's lattice, with the valence edge raised as spin–orbit coupling raises r²SCAN's. The code is our DFT code, but for the channel's lattice and spin–orbit shift and the glass's ε∞, which are VASP's.", "check_against_measurements": {"summary": "This method failed its check, against internal photoemission from one group on 12 channels and photoemission from seven groups on silicon. Between channels, a change in the insulator's conduction edge over the channel's valence edge was 0.68 eV off (root mean square), where 0.5 was allowed and predicting no change gives 0.70. A change of insulator was 0.69 eV off for electrons, against 0.64, and 0.87 for holes, against 0.92. Without silica, both were about twice as far off as predicting no change. Against internal photoemission, the conduction edges of insulators other than silica lay 0.5 eV too low on silicon, on average, and 0.5 eV too high on germanium. Barriers for holes were 0.7 eV too high on average, and Al₂O₃'s and HfO₂'s on silicon 0.9 to 2.3 eV too high. Nine of the alloy channels weren't compared, SiGe among them. The channel's gap, which the barrier for electrons subtracts, is unchecked, as are the density, the permittivity and the bonds.", "properties": {}}, "caveats": ["The potential feels no long-range field, and it sets where the ions near the interface end up, and so the interface's dipole. Melting eight pairs again in r²SCAN moved their mean barriers by up to 0.7 eV, and the standard errors leave that out.", "A stack has a gap if r²SCAN gives it over 0.3 eV at its one k-point. The others are averaged in, and the mean is unsound if they are the majority.", "By our own rule, a cell is partly crystallised if its cations' strongest Bragg peak is over half a perfect crystal's. Glassy ones have 0.15 to 0.4 of it, and some lie between.", "The hybrid's gaps of these glasses can miss those of real films by about 2 eV either way. Silica's is 9.9 eV against a measured 8.9 (Afanas'ev and Stesmans, 2000)."], "this_stack": {"electron_barrier_ev": 3.256, "hole_barrier_ev": 2.234, "r2scan_gap_at_one_k_point_ev": 1.502}, "mean_of_all_stacks": {"electron_barrier_ev": 2.99, "hole_barrier_ev": 2.499, "percent_with_a_gap": 100.0}, "partly_crystallised": false, "strongest_bragg_peak_of_the_cations": 0.28, "mean_atom_of_the_channel_faces": {"bonds_to_insulator_anions": 2.312, "bonds_to_insulator_cations": 0.062, "bonds_along_the_face": 0.0, "share_with_under_four_bonds": 0.0}, "largest_force_left_ev_angstrom": 0.101, "quench_ps": 13.8, "structure_from_learned_potential": {"lattice_angstrom": [[12.012, 0.0, 0.0], [0.0, 12.012, 0.0], [0.0, 0.0, 31.826]], "sites_fractional": [["In", 0.9754, 0.9974, 0.478], ["In", 0.2298, 0.1919, 0.4766], ["In", 0.0303, 0.5144, 0.4832], ["In", 0.248, 0.7685, 0.4642], ["In", 0.4907, 0.9787, 0.4754], ["In", 0.7683, 0.279, 0.4705], ["In", 0.541, 0.5492, 0.4677], ["In", 0.7683, 0.7592, 0.4608], ["P", 0.1352, 0.3656, 0.4359], ["As", 0.3822, 0.1169, 0.4247], ["P", 0.1101, 0.8848, 0.4235], ["As", 0.379, 0.6323, 0.4235], ["P", 0.6267, 0.3861, 0.4269], ["As", 0.8717, 0.1294, 0.426], ["P", 0.6226, 0.8743, 0.4232], ["As", 0.8987, 0.6165, 0.4255], ["In", 0.0098, 0.2548, 0.3804], ["In", 0.2436, 0.9993, 0.3775], ["In", 0.0075, 0.7514, 0.3763], ["In", 0.2463, 0.4935, 0.3809], ["In", 0.5055, 0.2533, 0.3786], ["In", 0.7437, 0.002, 0.3776], ["In", 0.5066, 0.7526, 0.375], ["In", 0.7542, 0.5044, 0.378], ["P", 0.125, 0.125, 0.3302], ["As", 0.375, 0.375, 0.3302], ["P", 0.125, 0.625, 0.3302], ["As", 0.375, 0.875, 0.3302], ["P", 0.625, 0.125, 0.3302], ["As", 0.875, 0.375, 0.3302], ["P", 0.625, 0.625, 0.3302], ["As", 0.875, 0.875, 0.3302], ["In", 0.004, 0.0, 0.2831], ["In", 0.246, 0.25, 0.2831], ["In", 0.004, 0.5, 0.2831], ["In", 0.246, 0.75, 0.2831], ["In", 0.504, 0.0, 0.2831], ["In", 0.746, 0.25, 0.2831], ["In", 0.504, 0.5, 0.2831], ["In", 0.746, 0.75, 0.2831], ["P", 0.125, 0.375, 0.2359], ["As", 0.375, 0.125, 0.2359], ["P", 0.125, 0.875, 0.2359], ["As", 0.375, 0.625, 0.2359], ["P", 0.625, 0.375, 0.2359], ["As", 0.875, 0.125, 0.2359], ["P", 0.625, 0.875, 0.2359], ["As", 0.875, 0.625, 0.2359], ["In", 0.004, 0.25, 0.1887], ["In", 0.246, 0.0, 0.1887], ["In", 0.004, 0.75, 0.1887], ["In", 0.246, 0.5, 0.1887], ["In", 0.504, 0.25, 0.1887], ["In", 0.746, 0.0, 0.1887], ["In", 0.504, 0.75, 0.1887], ["In", 0.746, 0.5, 0.1887], ["P", 0.125, 0.125, 0.1415], ["As", 0.375, 0.375, 0.1415], ["P", 0.125, 0.625, 0.1415], ["As", 0.375, 0.875, 0.1415], ["P", 0.625, 0.125, 0.1415], ["As", 0.875, 0.375, 0.1415], ["P", 0.625, 0.625, 0.1415], ["As", 0.875, 0.875, 0.1415], ["In", 0.0167, 0.9893, 0.0942], ["In", 0.2481, 0.2462, 0.0946], ["In", 0.0057, 0.5038, 0.0942], ["In", 0.2508, 0.7464, 0.0923], ["In", 0.5096, 0.9911, 0.0917], ["In", 0.7467, 0.2472, 0.0973], ["In", 0.504, 0.5005, 0.0966], ["In", 0.7543, 0.7449, 0.0912], ["P", 0.12, 0.3694, 0.0497], ["As", 0.3832, 0.1259, 0.0465], ["P", 0.1403, 0.8755, 0.0404], ["As", 0.3729, 0.6095, 0.0455], ["P", 0.6355, 0.3824, 0.0537], ["As", 0.8722, 0.1115, 0.0549], ["P", 0.6292, 0.8613, 0.0403], ["As", 0.8931, 0.6283, 0.0404], ["In", 0.9755, 0.2492, 0.0083], ["In", 0.2363, 0.0355, 0.9968], ["In", 0.0147, 0.7681, 0.9884], ["In", 0.2614, 0.4567, 0.0008], ["In", 0.5202, 0.2617, 0.0065], ["In", 0.7527, 0.0035, 0.9999], ["In", 0.5263, 0.7036, 0.9989], ["In", 0.7637, 0.4816, 0.0016], ["Hf", 0.8785, 0.8586, 0.5615], ["O", 0.8375, 0.5376, 0.9381], ["O", 0.7146, 0.5073, 0.8592], ["O", 0.7243, 0.3677, 0.7684], ["O", 0.7493, 0.2473, 0.538], ["O", 0.8813, 0.5178, 0.7438], ["Hf", 0.6353, 0.004, 0.8496], ["O", 0.2064, 0.6138, 0.8616], ["O", 0.5064, 0.4343, 0.7146], ["Hf", 0.795, 0.6163, 0.7006], ["O", 0.8943, 0.6384, 0.6549], ["O", 0.8267, 0.0877, 0.9469], ["O", 0.7854, 0.521, 0.5626], ["O", 0.2586, 0.9885, 0.8417], ["O", 0.7064, 0.1394, 0.8185], ["O", 0.6631, 0.694, 0.6675], ["Hf", 0.4124, 0.3348, 0.9159], ["Hf", 0.3922, 0.5358, 0.7471], ["O", 0.9871, 0.9188, 0.6069], ["O", 0.7118, 0.1334, 0.7343], ["Hf", 0.51, 0.0467, 0.6711], ["Hf", 0.516, 0.7878, 0.8944], ["O", 0.1317, 0.0036, 0.677], ["O", 0.8964, 0.0402, 0.7115], ["O", 0.2398, 0.3063, 0.911], ["O", 0.3668, 0.8509, 0.7816], ["O", 0.2581, 0.4592, 0.7243], ["O", 0.3418, 0.6558, 0.5805], ["O", 0.548, 0.7597, 0.5864], ["Hf", 0.9218, 0.3996, 0.9177], ["Hf", 0.5338, 0.5135, 0.8394], ["O", 0.7293, 0.9312, 0.5828], ["O", 0.8144, 0.2841, 0.6946], ["Hf", 0.408, 0.1768, 0.5834], ["Hf", 0.1794, 0.4433, 0.8794], ["O", 0.0388, 0.5071, 0.5508], ["Hf", 0.1196, 0.1882, 0.9226], ["Hf", 0.6461, 0.7813, 0.7809], ["O", 0.2662, 0.0757, 0.9305], ["O", 0.4023, 0.4724, 0.6421], ["O", 0.1333, 0.4464, 0.6481], ["O", 0.8886, 0.4082, 0.8166], ["O", 0.1703, 0.9719, 0.766], ["O", 0.7838, 0.7052, 0.7561], ["O", 0.1215, 0.7338, 0.9314], ["O", 0.5614, 0.1122, 0.5949], ["Hf", 0.275, 0.6787, 0.919], ["O", 0.6298, 0.5767, 0.9728], ["O", 0.3053, 0.1841, 0.7832], ["O", 0.3394, 0.8958, 0.4964], ["Hf", 0.8882, 0.352, 0.7433], ["O", 0.058, 0.2165, 0.6343], ["O", 0.5084, 0.541, 0.5303], ["O", 0.6618, 0.6599, 0.4969], ["O", 0.4914, 0.8783, 0.6507], ["Hf", 0.2449, 0.9796, 0.5438], ["O", 0.0005, 0.2576, 0.5573], ["O", 0.1692, 0.3825, 0.8195], ["O", 0.9061, 0.0327, 0.5409], ["O", 0.3918, 0.4511, 0.8743], ["O", 0.5736, 0.5324, 0.6046], ["Hf", 0.0247, 0.2795, 0.8183], ["O", 0.4082, 0.9922, 0.7196], ["O", 0.8978, 0.8743, 0.964], ["O", 0.8317, 0.1309, 0.6138], ["O", 0.8676, 0.8615, 0.4969], ["Hf", 0.1995, 0.1388, 0.6512], ["Hf", 0.7435, 0.3008, 0.8289], ["O", 0.2388, 0.4712, 0.5699], ["O", 0.4144, 0.6006, 0.8062], ["Hf", 0.8063, 0.5627, 0.8034], ["O", 0.4518, 0.326, 0.5681], ["Hf", 0.7759, 0.1191, 0.675], ["Hf", 0.457, 0.2425, 0.8077], ["O", 0.8083, 0.2962, 0.8885], ["O", 0.2609, 0.2776, 0.6138], ["O", 0.5462, 0.8065, 0.7357], ["Hf", 0.2726, 0.3897, 0.6651], ["Hf", 0.3706, 0.0501, 0.881], ["Hf", 0.3904, 0.8015, 0.7158], ["O", 0.0328, 0.5217, 0.8928], ["O", 0.0398, 0.8127, 0.6954], ["O", 0.1333, 0.7838, 0.821], ["O", 0.4142, 0.7418, 0.9487], ["O", 0.3543, 0.7648, 0.8707], ["Hf", 0.6965, 0.0888, 0.5611], ["Hf", 0.0385, 0.9517, 0.7262], ["Hf", 0.8114, 0.0597, 0.7736], ["Hf", 0.2905, 0.7254, 0.8116], ["O", 0.7092, 0.9363, 0.7898], ["O", 0.3814, 0.3877, 0.7855], ["Hf", 0.6313, 0.3078, 0.7181], ["Hf", 0.4114, 0.4841, 0.5777], ["O", 0.9594, 0.9653, 0.7865], ["Hf", 0.1127, 0.8292, 0.6394], ["Hf", 0.5547, 0.5473, 0.6667], ["O", 0.9043, 0.6562, 0.8368], ["Hf", 0.2296, 0.3222, 0.7613], ["O", 0.606, 0.1927, 0.6711], ["O", 0.4649, 0.0612, 0.8195], ["O", 0.3748, 0.1131, 0.6435], ["O", 0.5264, 0.2277, 0.7539], ["O", 0.3841, 0.9656, 0.578], ["Hf", 0.6478, 0.6262, 0.5598], ["O", 0.6145, 0.0504, 0.5106], ["Hf", 0.9896, 0.1062, 0.5899], ["O", 0.6305, 0.1279, 0.8924], ["Hf", 0.0985, 0.3703, 0.5949], ["O", 0.6341, 0.608, 0.7977], ["Hf", 0.1768, 0.6361, 0.5638], ["O", 0.8253, 0.3332, 0.9719], ["O", 0.0923, 0.6731, 0.6175], ["O", 0.0981, 0.1318, 0.9816], ["O", 0.4101, 0.2097, 0.8738], ["O", 0.2919, 0.6815, 0.7483], ["Hf", 0.9024, 0.9658, 0.9116], ["O", 0.9365, 0.4236, 0.6084], ["O", 0.6404, 0.1402, 0.9884], ["O", 0.5815, 0.8263, 0.8383], ["O", 0.4466, 0.6432, 0.6984], ["O", 0.6667, 0.7639, 0.9217], ["O", 0.2399, 0.2486, 0.7005], ["O", 0.5774, 0.3457, 0.8345], ["O", 0.4972, 0.9552, 0.8976], ["O", 0.6742, 0.9797, 0.6644], ["Hf", 0.6963, 0.6054, 0.9154], ["Hf", 0.7065, 0.2107, 0.9351], ["Hf", 0.3315, 0.0148, 0.7779], ["O", 0.7712, 0.7285, 0.5889], ["O", 0.8876, 0.3963, 0.4941], ["O", 0.9685, 0.7196, 0.5551], ["O", 0.5695, 0.3172, 0.9399], ["O", 0.0911, 0.1358, 0.8193], ["Hf", 0.0432, 0.6985, 0.8664], ["O", 0.5386, 0.6133, 0.8886], ["O", 0.3782, 0.3446, 0.9793], ["O", 0.3227, 0.1383, 0.531], ["Hf", 0.9187, 0.6007, 0.5957], ["O", 0.2841, 0.8134, 0.658], ["O", 0.0549, 0.3203, 0.7545], ["Hf", 0.381, 0.8136, 0.6034], ["O", 0.8815, 0.2164, 0.7893], ["O", 0.2108, 0.828, 0.5748], ["Hf", 0.6527, 0.8319, 0.6287], ["O", 0.7766, 0.9545, 0.874], ["O", 0.2515, 0.5235, 0.9389], ["O", 0.0353, 0.3218, 0.9539], ["O", 0.6978, 0.4823, 0.6893], ["Hf", 0.8625, 0.3656, 0.5545], ["O", 0.0429, 0.3099, 0.8798], ["O", 0.1617, 0.0603, 0.5925], ["O", 0.1633, 0.6495, 0.5005], ["O", 0.0348, 0.0637, 0.8927], ["O", 0.1325, 0.0565, 0.5009], ["Hf", 0.086, 0.9692, 0.8301], ["O", 0.9988, 0.8599, 0.874]]}, "structure_after_r2scan": {"lattice_angstrom": [[12.012, 0.0, 0.0], [0.0, 12.012, 0.0], [0.0, 0.0, 31.826]], "sites_fractional": [["In", 0.9701, 0.9991, 0.4778], ["In", 0.2263, 0.1943, 0.4781], ["In", 0.024, 0.5164, 0.482], ["In", 0.244, 0.7689, 0.4651], ["In", 0.4857, 0.9784, 0.4742], ["In", 0.7667, 0.2807, 0.4673], ["In", 0.5345, 0.5479, 0.4674], ["In", 0.7624, 0.7574, 0.4603], ["P", 0.1332, 0.3668, 0.4356], ["As", 0.3768, 0.119, 0.4253], ["P", 0.1072, 0.8855, 0.4239], ["As", 0.3736, 0.6329, 0.4235], ["P", 0.6216, 0.3866, 0.4258], ["As", 0.8705, 0.1298, 0.4245], ["P", 0.6183, 0.873, 0.4224], ["As", 0.8937, 0.6172, 0.4245], ["In", 0.0098, 0.2547, 0.3804], ["In", 0.2424, 0.9983, 0.3781], ["In", 0.0063, 0.7508, 0.3765], ["In", 0.2445, 0.4927, 0.3809], ["In", 0.5025, 0.2506, 0.3787], ["In", 0.7422, 0.0004, 0.3778], ["In", 0.5038, 0.7498, 0.3749], ["In", 0.7515, 0.5032, 0.3779], ["P", 0.125, 0.125, 0.3302], ["As", 0.375, 0.375, 0.3302], ["P", 0.125, 0.625, 0.3302], ["As", 0.375, 0.875, 0.3302], ["P", 0.625, 0.125, 0.3302], ["As", 0.875, 0.375, 0.3302], ["P", 0.625, 0.625, 0.3302], ["As", 0.875, 0.875, 0.3302], ["In", 0.004, 0.0, 0.2831], ["In", 0.246, 0.25, 0.2831], ["In", 0.004, 0.5, 0.2831], ["In", 0.246, 0.75, 0.2831], ["In", 0.504, 0.0, 0.2831], ["In", 0.746, 0.25, 0.2831], ["In", 0.504, 0.5, 0.2831], ["In", 0.746, 0.75, 0.2831], ["P", 0.125, 0.375, 0.2359], ["As", 0.375, 0.125, 0.2359], ["P", 0.125, 0.875, 0.2359], ["As", 0.375, 0.625, 0.2359], ["P", 0.625, 0.375, 0.2359], ["As", 0.875, 0.125, 0.2359], ["P", 0.625, 0.875, 0.2359], ["As", 0.875, 0.625, 0.2359], ["In", 0.004, 0.25, 0.1887], ["In", 0.246, 0.0, 0.1887], ["In", 0.004, 0.75, 0.1887], ["In", 0.246, 0.5, 0.1887], ["In", 0.504, 0.25, 0.1887], ["In", 0.746, 0.0, 0.1887], ["In", 0.504, 0.75, 0.1887], ["In", 0.746, 0.5, 0.1887], ["P", 0.125, 0.125, 0.1415], ["As", 0.375, 0.375, 0.1415], ["P", 0.125, 0.625, 0.1415], ["As", 0.375, 0.875, 0.1415], ["P", 0.625, 0.125, 0.1415], ["As", 0.875, 0.375, 0.1415], ["P", 0.625, 0.625, 0.1415], ["As", 0.875, 0.875, 0.1415], ["In", 0.009, 0.995, 0.0932], ["In", 0.2487, 0.2465, 0.0951], ["In", 0.9978, 0.5109, 0.0949], ["In", 0.2463, 0.7501, 0.0912], ["In", 0.5058, 0.9945, 0.0922], ["In", 0.7422, 0.2509, 0.0969], ["In", 0.4984, 0.5059, 0.0956], ["In", 0.7497, 0.7472, 0.0911], ["P", 0.1255, 0.3828, 0.0535], ["As", 0.3776, 0.125, 0.0462], ["P", 0.1295, 0.8774, 0.039], ["As", 0.3724, 0.6197, 0.0437], ["P", 0.6242, 0.3806, 0.0533], ["As", 0.8618, 0.1149, 0.0526], ["P", 0.6207, 0.8641, 0.0415], ["As", 0.8822, 0.6273, 0.039], ["In", 0.9902, 0.2551, 0.018], ["In", 0.2315, 0.0346, 0.9961], ["In", 0.9968, 0.7714, 0.9878], ["In", 0.2579, 0.4688, 0.0004], ["In", 0.5051, 0.2658, 0.0044], ["In", 0.7297, 0.01, 0.9996], ["In", 0.5182, 0.7188, 0.9926], ["In", 0.7431, 0.4862, 0.0005], ["Hf", 0.8671, 0.8585, 0.5598], ["O", 0.8175, 0.551, 0.937], ["O", 0.6867, 0.5125, 0.8622], ["O", 0.6896, 0.3538, 0.7694], ["O", 0.7508, 0.249, 0.5334], ["O", 0.8477, 0.5087, 0.7445], ["Hf", 0.6124, 0.0048, 0.8456], ["O", 0.1828, 0.616, 0.8616], ["O", 0.473, 0.4349, 0.712], ["Hf", 0.771, 0.6134, 0.7009], ["O", 0.8745, 0.6293, 0.6563], ["O", 0.7952, 0.0861, 0.9456], ["O", 0.7703, 0.5194, 0.5617], ["O", 0.2256, 0.9866, 0.8394], ["O", 0.6574, 0.1295, 0.8036], ["O", 0.644, 0.6946, 0.6669], ["Hf", 0.388, 0.3299, 0.9142], ["Hf", 0.3651, 0.5365, 0.7478], ["O", 0.9752, 0.9218, 0.6042], ["O", 0.6543, 0.0619, 0.7224], ["Hf", 0.5049, 0.0456, 0.6819], ["Hf", 0.4861, 0.7969, 0.8943], ["O", 0.1146, 0.0067, 0.6746], ["O", 0.8692, 0.0507, 0.7063], ["O", 0.2164, 0.3129, 0.9134], ["O", 0.3374, 0.8497, 0.7814], ["O", 0.2301, 0.4595, 0.7258], ["O", 0.3245, 0.6609, 0.5804], ["O", 0.531, 0.764, 0.5846], ["Hf", 0.8947, 0.403, 0.9175], ["Hf", 0.51, 0.5145, 0.8412], ["O", 0.7167, 0.9272, 0.577], ["O", 0.7767, 0.2694, 0.7009], ["Hf", 0.4084, 0.1782, 0.5847], ["Hf", 0.1547, 0.4455, 0.8796], ["O", 0.0188, 0.5039, 0.5492], ["Hf", 0.0968, 0.1948, 0.9275], ["Hf", 0.624, 0.776, 0.7819], ["O", 0.2476, 0.0765, 0.9299], ["O", 0.3793, 0.4842, 0.6411], ["O", 0.1205, 0.4487, 0.6483], ["O", 0.8576, 0.4, 0.8154], ["O", 0.1383, 0.9714, 0.7632], ["O", 0.7599, 0.7008, 0.7562], ["O", 0.094, 0.7399, 0.9294], ["O", 0.5635, 0.1319, 0.5827], ["Hf", 0.2484, 0.6854, 0.9185], ["O", 0.6058, 0.5705, 0.9716], ["O", 0.2747, 0.1826, 0.7832], ["O", 0.3344, 0.8965, 0.4969], ["Hf", 0.8568, 0.3436, 0.7478], ["O", 0.0482, 0.2151, 0.6338], ["O", 0.495, 0.544, 0.5294], ["O", 0.6535, 0.6591, 0.4961], ["O", 0.473, 0.8713, 0.655], ["Hf", 0.2389, 0.9827, 0.544], ["O", 0.994, 0.2584, 0.5563], ["O", 0.1398, 0.3776, 0.8209], ["O", 0.8949, 0.0358, 0.5391], ["O", 0.3707, 0.4547, 0.8765], ["O", 0.5545, 0.5395, 0.6043], ["Hf", 0.9918, 0.2741, 0.8223], ["O", 0.3777, 0.9884, 0.7206], ["O", 0.8778, 0.8734, 0.9632], ["O", 0.8209, 0.1304, 0.6115], ["O", 0.8637, 0.861, 0.4953], ["Hf", 0.1951, 0.1399, 0.651], ["Hf", 0.7063, 0.2743, 0.8304], ["O", 0.2212, 0.4754, 0.5687], ["O", 0.3888, 0.599, 0.8072], ["Hf", 0.7791, 0.5561, 0.8046], ["O", 0.433, 0.3325, 0.5695], ["Hf", 0.7475, 0.1225, 0.6684], ["Hf", 0.4325, 0.2394, 0.8035], ["O", 0.7988, 0.2921, 0.8847], ["O", 0.2473, 0.2819, 0.616], ["O", 0.5247, 0.8129, 0.7381], ["Hf", 0.2581, 0.3925, 0.6666], ["Hf", 0.3411, 0.0491, 0.8777], ["Hf", 0.3695, 0.8034, 0.7158], ["O", 0.0087, 0.5247, 0.8922], ["O", 0.0097, 0.8198, 0.6915], ["O", 0.1038, 0.7769, 0.8182], ["O", 0.3835, 0.7521, 0.9488], ["O", 0.3277, 0.7738, 0.87], ["Hf", 0.6991, 0.0881, 0.5539], ["Hf", 0.0097, 0.9597, 0.7207], ["Hf", 0.7746, 0.0511, 0.7654], ["Hf", 0.2644, 0.7229, 0.811], ["O", 0.6957, 0.9251, 0.7924], ["O", 0.3544, 0.3839, 0.7849], ["Hf", 0.6, 0.3181, 0.7158], ["Hf", 0.394, 0.4896, 0.5768], ["O", 0.9263, 0.9627, 0.7797], ["Hf", 0.0966, 0.8315, 0.6384], ["Hf", 0.53, 0.5534, 0.666], ["O", 0.8767, 0.6527, 0.8374], ["Hf", 0.199, 0.3218, 0.7618], ["O", 0.5881, 0.2016, 0.6685], ["O", 0.4347, 0.0586, 0.817], ["O", 0.3758, 0.1174, 0.6459], ["O", 0.4959, 0.2213, 0.7475], ["O", 0.3753, 0.9677, 0.5799], ["Hf", 0.6354, 0.6249, 0.5591], ["O", 0.6218, 0.0477, 0.5026], ["Hf", 0.9824, 0.1079, 0.5894], ["O", 0.6312, 0.1599, 0.8774], ["Hf", 0.0872, 0.3704, 0.5956], ["O", 0.6082, 0.6022, 0.7972], ["Hf", 0.1604, 0.6407, 0.5637], ["O", 0.778, 0.346, 0.9629], ["O", 0.0742, 0.6746, 0.6173], ["O", 0.1038, 0.148, 0.9883], ["O", 0.3792, 0.2082, 0.8705], ["O", 0.2662, 0.6789, 0.7485], ["Hf", 0.8786, 0.9672, 0.9117], ["O", 0.9237, 0.4236, 0.6079], ["O", 0.6157, 0.1391, 0.9844], ["O", 0.5605, 0.8253, 0.8393], ["O", 0.4273, 0.6457, 0.701], ["O", 0.6219, 0.7701, 0.9327], ["O", 0.2187, 0.2488, 0.7012], ["O", 0.5475, 0.3454, 0.8327], ["O", 0.4792, 0.9683, 0.8947], ["O", 0.6477, 0.9876, 0.6507], ["Hf", 0.6724, 0.6138, 0.9165], ["Hf", 0.69, 0.2172, 0.9327], ["Hf", 0.3006, 0.013, 0.7773], ["O", 0.7577, 0.7267, 0.5892], ["O", 0.8823, 0.4009, 0.4902], ["O", 0.9548, 0.7171, 0.5548], ["O", 0.5439, 0.3076, 0.9371], ["O", 0.0479, 0.1254, 0.8251], ["Hf", 0.0167, 0.7001, 0.8655], ["O", 0.5158, 0.6256, 0.8875], ["O", 0.3616, 0.3472, 0.9784], ["O", 0.3191, 0.1394, 0.532], ["Hf", 0.9026, 0.6001, 0.5965], ["O", 0.2632, 0.8133, 0.6586], ["O", 0.024, 0.3087, 0.7581], ["Hf", 0.3669, 0.8164, 0.6053], ["O", 0.8471, 0.203, 0.7911], ["O", 0.1966, 0.8322, 0.5746], ["Hf", 0.6353, 0.8321, 0.6256], ["O", 0.7469, 0.9604, 0.8751], ["O", 0.2257, 0.5327, 0.9398], ["O", 0.9969, 0.3197, 0.9578], ["O", 0.6688, 0.4807, 0.6898], ["Hf", 0.8593, 0.3711, 0.5511], ["O", 0.0231, 0.3142, 0.883], ["O", 0.1543, 0.0625, 0.5919], ["O", 0.1525, 0.6513, 0.5001], ["O", 0.0043, 0.0738, 0.9053], ["O", 0.1273, 0.0583, 0.5007], ["Hf", 0.0547, 0.9594, 0.8226], ["O", 0.9715, 0.8655, 0.8701]]}, "definitions": "The barrier for holes is the channel's valence edge less the insulator's, and that for electrons is the insulator's conduction edge less the channel's. By our own rule, the glass's valence edge passes over one filled level for every 20 anions, which in oxides usually puts it 0.2 to 0.7 eV under the highest, and with nitrogen can put it further. Its conduction edge passes over up to as many empty levels that are spread over fewer than ten atoms.", "run_times": ["r²SCAN and HSE06 on the channel's crystal in our DFT code (8 atoms): 118 s on 16 vCPUs (AMD EPYC).", "melt, quench and vibrations of the glass with PET-MAD, 6 runs (99 atoms): 858 to 1,550 s each on 4 vCPUs (AMD EPYC, Intel Xeon).", "r²SCAN relaxation of the glass in our DFT code, 6 runs (99 atoms): 121 to 575 s each on 16 vCPUs (AMD EPYC, Intel Xeon).", "levels of the glass in our DFT code, once with HSE06 and twice with dielectric-dependent PBE0, 6 runs (99 atoms): 457 to 883 s each on 16 vCPUs (AMD EPYC, Intel Xeon).", "melt and quench of the insulator on the channel with PET-MAD, 10 runs (244 atoms): 609 to 1,620 s each on 16 vCPUs (AMD EPYC, Intel Xeon).", "r²SCAN relaxation of the stack in our DFT code, 10 runs (244 atoms): 411 to 1,576 s each on 16 vCPUs (AMD EPYC, Intel Xeon)."]}